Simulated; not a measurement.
{"material": "W₅Si₃ on ZnO(10-10)", "family": "contacts to zinc oxide and gallium oxide", "design": {"semiconductor": "ZnO", "face": "(10-10)", "contact": "W5Si3"}, "name": "W₅Si₃ on ZnO(10-10)", "semiconductor": "ZnO", "semiconductor_face": "(10-10)", "contact": "W5Si3", "contact_structure": "W₅Si₃ type", "contact_space_group": "I4/mcm", "spin": "none, so any magnetic order is left out", "terminating_element": null, "segregated_element": null, "method": "Periodic cells of alternating semiconductor and contact, each with two interfaces and its own orientation of the contact, which takes the strain. The learned potential PET-MAD chose each cell's endings and arrangement. Our DFT code then relaxed all but the semiconductor's middle in r²SCAN (PAW, 480 eV). A barrier joins r²SCAN's Fermi level to the bulk's HSE06 band edges through the electrostatic potential in that middle, with spin–orbit coupling in the valence edge. It and the interface energy are means of the cell's two interfaces. The interface energy is against the bulk semiconductor and the strained contact, whose strain energy is the learned potential's, at the chemical potentials given, which are in the middle of any range that is left free, and against the pure element for any added atoms. That with no reservoir has each cell at the potentials that favour it least, of those that the two crystals allow. A relaxation has settled once its forces are under 0.12 eV/Å and the next step promises under 0.03 eV, or once they are under 0.35 eV/Å and two steps have gained under 0.03 eV.", "check_against_measurements": {"summary": "This method failed its comparison with measurements on such contacts. Against published electron barriers of 28 contacts on ZnO and β-Ga₂O₃, it was 0.57 eV off (root mean square), and 0.28 eV too low on average. The difference between two contacts was 0.75 eV off, which is worse than the 0.25 eV of predicting none, as it makes barriers vary with the metal far more than measured ones do. Compounds and interface energies are unchecked. That comparison came before the search was made to favour stoichiometric faces, and a rerun of most of its cases was still worse than predicting none. The calculated gaps of ZnO and β-Ga₂O₃ are only 2.50 and 4.19 eV, against a measured 3.35 (as quoted in Allen's thesis, University of Canterbury, 2008) and 4.88 (as quoted by Mock et al., Physical Review B 96, 245205, 2017), so hole barriers are probably too low. So these values are this method's, and aren't known to be a real contact's.", "properties": {}}, "notes": ["every interface is clean and at 0 K; the search lets the outer 3 to 4 Å of each crystal mix, which for a reactive metal can take up most or all of the contact, as that may be only 11 Å thick", "the search is short and can miss the lowest arrangement, and the barriers have no image lowering or band bending", "the k-mesh is shifted to leave out the zone's centre, so states at a band's very edge aren't sampled; a negative barrier means that the Fermi level lies in the band, and its size is rough", "VASP supplied the band edges' small steps from the k-mesh to the true extrema, and the spin–orbit shift", "in choosing the cells, any more or less O than a stoichiometric face has was priced at whichever end of the semiconductor's range of chemical potentials favours it least"], "caution": "Some of these results are doubtful; see the notes after them.", "electron_barrier_eV": -0.07, "hole_barrier_eV": 2.57, "hse06_band_gap_eV": 2.5, "interface_energy_J_per_m2": 1.26, "interface_energy_with_no_reservoir_J_per_m2": 1.59, "values_are": "means over the cells", "cells_without_a_result": 0, "barrier_standard_error_eV": 0.19, "barrier_standard_error_is": "from the 0.27 eV by which such a contact's cells usually scatter", "chemical_potentials_against_the_elements_eV": {"Zn": -1.64, "O": -1.64, "W": -0.13, "Si": -0.21}, "cells": [{"contact_face": "(110)", "contact_strains_percent": [5.8, -4.8], "area_angstrom2": 67.7, "formula": "O66Si29W40Zn65", "electron_barrier_eV": -0.11, "hole_barrier_eV": 2.61, "interface_energy_J_per_m2": 1.13, "k_mesh": [6, 2, 1], "largest_force_eV_per_angstrom": 0.114, "relaxation_settled": true, "thickest_mixed_layer_angstrom": 0.0, "contact_atoms": 69, "contact_atoms_over_3.6_angstrom_from_the_semiconductors": 43, "structure_from_the_learned_potential": {"lattice_angstrom": [[0.0, 5.226, 0.0], [-12.955, 0.0, 0.0], [-0.005, -0.452, 38.521]], "species": ["W", "W", "W", "W", "W", "W", "W", "W", "Si", "Si", "Si", "Si", "Si", "Si", "Si", "O", "Zn", "O", "O", "O", "Zn", "Zn", "O", "Zn", "O", "Zn", "Zn", "O", "Zn", "Zn", "O", "O", "O", "O", "Zn", "Zn", "O", "O", "Zn", "Zn", "O", "O", "O", "O", "Zn", "Zn", "Zn", "Zn", "Zn", "O", "Zn", "O", "Zn", "O", "Zn", "O", "Zn", "O", "Zn", "O", "Zn", "O", "Zn", "O", "Zn", "O", "Zn", "O", "Zn", "O", "Zn", "O", "Zn", "O", "Zn", "O", "Zn", "O", "Zn", "O", "Zn", "O", "Zn", "O", "Zn", "O", "Zn", "O", "Zn", "O", "Zn", "O", "Zn", "O", "Zn", "O", "Zn", "O", "Zn", "O", "Zn", "O", "Zn", "O", "Zn", "O", "Zn", "O", "Zn", "O", "Zn", "O", "Zn", "Zn", "Zn", "Zn", "O", "O", "O", "O", "O", "Zn", "O", "Zn", "Zn", "Zn", "O", "O", "Zn", "Zn", "O", "O", "O", "O", "Zn", "Zn", "O", "Zn", "Zn", "O", "Zn", "Zn", "O", "O", "Zn", "Si", "Si", "O", "Si", "Si", "Si", "Si", "W", "W", "W", "W", "W", "W", "W", "W", "Si", "Si", "W", "W", "W", "W", "Si", "Si", "W", "W", "W", "W", "Si", "Si", "W", "W", "W", "W", "Si", "Si", "Si", "Si", "W", "W", "W", "W", "Si", "Si", "W", "W", "W", "W", "Si", "Si", "W", "W", "W", "W", "Si", "Si"], "cartesian_positions_angstrom": [[-9.105, 4.727, -14.477], [-0.608, 4.725, -14.475], [-2.612, 2.22, -14.349], [-7.102, 2.218, -14.351], [-9.973, 2.177, -13.584], [-12.699, 2.177, -13.584], [-3.536, 4.674, -13.504], [-6.186, 4.673, -13.504], [-4.856, 2.047, -13.385], [-11.334, 5.141, -13.363], [-8.16, 0.78, -12.481], [-1.557, 0.775, -12.481], [-8.18, 3.388, -12.245], [-1.538, 3.386, -12.244], [-11.339, 3.012, -11.696], [-11.334, 4.685, -11.652], [-4.859, 5.171, -10.731], [-8.102, 3.314, -10.5], [-1.621, 3.312, -10.498], [-4.86, 3.267, -10.383], [-8.02, 0.166, -10.228], [-1.699, 0.166, -10.228], [-11.337, 2.614, -10.101], [-11.339, 0.459, -9.983], [-6.352, 0.624, -9.406], [-6.341, 2.593, -9.443], [-3.378, 2.593, -9.443], [-3.366, 0.624, -9.406], [-9.483, 2.596, -9.24], [-0.238, 2.598, -9.239], [-9.607, 0.599, -9.182], [-0.112, 0.6, -9.18], [-6.49, 3.23, -7.575], [-3.228, 3.23, -7.575], [-6.426, 5.214, -7.53], [-3.294, 5.214, -7.53], [-9.686, 3.223, -7.444], [-0.032, 3.222, -7.443], [-9.674, 5.191, -7.31], [-0.046, 5.19, -7.308], [-11.337, 0.612, -6.514], [-8.022, 0.616, -6.526], [-1.699, 0.616, -6.526], [-4.86, 0.639, -6.55], [-4.859, 2.623, -6.585], [-11.337, 2.595, -6.532], [-8.024, 2.595, -6.516], [-1.695, 2.595, -6.515], [-4.858, 0.01, -4.672], [-4.858, 3.248, -4.718], [-1.634, -0.0, -4.638], [-1.62, 3.247, -4.681], [-11.336, -0.008, -4.616], [-11.336, 3.243, -4.688], [-8.083, -0.0, -4.638], [-8.096, 3.247, -4.681], [-6.478, 2.62, -3.74], [-6.478, 0.64, -3.74], [-3.239, 2.62, -3.74], [-3.239, 0.64, -3.74], [0.0, 2.62, -3.74], [0.0, 0.64, -3.74], [-9.716, 2.62, -3.74], [-9.716, 0.64, -3.74], [-3.239, 0.008, -1.87], [-3.239, 3.253, -1.87], [0.0, 0.008, -1.87], [0.0, 3.253, -1.87], [-9.716, 0.008, -1.87], [-9.716, 3.253, -1.87], [-6.478, 0.008, -1.87], [-6.478, 3.253, -1.87], [-4.858, 2.62, -0.935], [-4.858, 0.64, -0.935], [-1.619, 2.62, -0.935], [-1.619, 0.64, -0.935], [-11.336, 2.62, -0.935], [-11.336, 0.64, -0.935], [-8.097, 2.62, -0.935], [-8.097, 0.64, -0.935], [-1.619, 0.008, 0.935], [-1.619, 3.253, 0.935], [-11.336, 0.008, 0.935], [-11.336, 3.253, 0.935], [-8.097, 0.008, 0.935], [-8.097, 3.253, 0.935], [-4.858, 0.008, 0.935], [-4.858, 3.253, 0.935], [-3.239, 2.62, 1.87], [-3.239, 0.64, 1.87], [0.0, 2.62, 1.87], [0.0, 0.64, 1.87], [-9.716, 2.62, 1.87], [-9.716, 0.64, 1.87], [-6.478, 2.62, 1.87], [-6.478, 0.64, 1.87], [0.0, 0.008, 3.74], [0.0, 3.253, 3.74], [-9.716, 0.008, 3.74], [-9.716, 3.253, 3.74], [-6.478, 0.008, 3.74], [-6.478, 3.253, 3.74], [-3.239, 0.008, 3.74], [-3.239, 3.253, 3.74], [-1.621, 2.616, 4.647], [-1.622, 0.638, 4.675], [-11.336, 2.625, 4.645], [-11.336, 0.647, 4.681], [-8.095, 2.616, 4.646], [-8.094, 0.639, 4.672], [-4.858, 2.612, 4.649], [-4.858, 0.63, 4.708], [-8.063, 5.213, 6.511], [-1.651, 5.215, 6.515], [-11.339, 5.252, 6.533], [-4.858, 5.217, 6.569], [-4.857, 3.232, 6.536], [-11.336, 3.27, 6.532], [-8.083, 3.234, 6.534], [-1.63, 3.235, 6.536], [-9.683, 0.65, 7.445], [-9.718, 2.625, 7.417], [-0.034, 0.65, 7.455], [-12.951, 2.626, 7.423], [-3.248, 2.576, 7.436], [-6.465, 2.574, 7.436], [-3.223, 0.599, 7.536], [-6.495, 0.597, 7.537], [-9.653, 5.253, 9.266], [-0.057, 5.257, 9.282], [-9.71, 3.281, 9.304], [-3.266, 3.197, 9.317], [-6.45, 3.193, 9.317], [-12.956, 3.285, 9.308], [-3.319, 5.174, 9.394], [-6.395, 5.169, 9.394], [-11.332, 0.858, 9.981], [-1.641, 2.707, 10.228], [-8.076, 2.699, 10.229], [-4.859, 0.574, 10.298], [-4.857, 2.492, 10.279], [-11.333, 2.803, 10.33], [-1.605, 0.514, 10.517], [-8.113, 0.502, 10.52], [-11.278, 0.086, 11.652], [-1.553, 0.393, 12.25], [-8.179, 0.374, 12.252], [-4.86, 2.753, 12.295], [-8.085, 3.01, 12.526], [-1.633, 3.024, 12.529], [-4.859, 4.278, 13.348], [-11.345, 1.972, 13.553], [-9.992, 4.322, 13.594], [-12.689, 4.356, 13.594], [-3.506, 1.592, 13.59], [-6.219, 1.585, 13.587], [-7.099, 4.399, 14.421], [-2.625, 4.4, 14.425], [-0.648, 1.641, 14.46], [-9.082, 1.634, 14.458], [-7.058, 1.794, 15.88], [-0.593, 4.332, 15.892], [-11.341, 0.443, 15.854], [-4.864, 3.117, 15.797], [-4.861, 0.46, 15.914], [-11.335, 3.037, 15.97], [-9.129, 4.35, 15.893], [-2.667, 1.797, 15.886], [-9.056, 1.742, 17.269], [-2.582, 4.336, 17.28], [-7.14, 4.332, 17.281], [-0.668, 1.747, 17.271], [-4.862, 4.324, 18.15], [-11.339, 1.671, 18.168], [-12.649, 4.377, 18.265], [-6.162, 1.747, 18.238], [-10.03, 4.377, 18.267], [-3.562, 1.753, 18.243], [-8.095, 3.043, 19.275], [-1.635, 0.443, 19.272], [-8.089, 0.443, 19.273], [-1.628, 3.045, 19.278], [-3.558, 4.338, 20.31], [-10.03, 1.767, 20.302], [-6.166, 4.343, 20.31], [-12.649, 1.769, 20.302], [-11.34, 4.271, 20.408], [-4.863, 1.719, 20.393], [-9.036, 4.36, 21.273], [-2.593, 1.726, 21.281], [-7.134, 1.732, 21.281], [-0.689, 4.362, 21.275], [-7.043, 4.367, 22.698], [-0.606, 1.728, 22.653], [-11.341, 3.105, 22.751], [-4.865, 0.449, 22.673], [-4.859, 3.032, 22.659], [-11.34, 0.461, 22.58], [-9.12, 1.726, 22.655], [-2.681, 4.378, 22.701]]}, "structure_relaxed_in_r2scan": {"lattice_angstrom": [[0.0, 5.226, 0.0], [-12.955, 0.0, 0.0], [-0.003, -0.444, 38.508]], "species": ["W", "W", "W", "W", "W", "W", "W", "W", "Si", "Si", "Si", "Si", "Si", "Si", "Si", "O", "Zn", "O", "O", "O", "Zn", "Zn", "O", "Zn", "O", "Zn", "Zn", "O", "Zn", "Zn", "O", "O", "O", "O", "Zn", "Zn", "O", "O", "Zn", "Zn", "O", "O", "O", "O", "Zn", "Zn", "Zn", "Zn", "Zn", "O", "Zn", "O", "Zn", "O", "Zn", "O", "Zn", "O", "Zn", "O", "Zn", "O", "Zn", "O", "Zn", "O", "Zn", "O", "Zn", "O", "Zn", "O", "Zn", "O", "Zn", "O", "Zn", "O", "Zn", "O", "Zn", "O", "Zn", "O", "Zn", "O", "Zn", "O", "Zn", "O", "Zn", "O", "Zn", "O", "Zn", "O", "Zn", "O", "Zn", "O", "Zn", "O", "Zn", "O", "Zn", "O", "Zn", "O", "Zn", "O", "Zn", "O", "Zn", "Zn", "Zn", "Zn", "O", "O", "O", "O", "O", "Zn", "O", "Zn", "Zn", "Zn", "O", "O", "Zn", "Zn", "O", "O", "O", "O", "Zn", "Zn", "O", "Zn", "Zn", "O", "Zn", "Zn", "O", "O", "Zn", "Si", "Si", "O", "Si", "Si", "Si", "Si", "W", "W", "W", "W", "W", "W", "W", "W", "Si", "Si", "W", "W", "W", "W", "Si", "Si", "W", "W", "W", "W", "Si", "Si", "W", "W", "W", "W", "Si", "Si", "Si", "Si", "W", "W", "W", "W", "Si", "Si", "W", "W", "W", "W", "Si", "Si", "W", "W", "W", "W", "Si", "Si"], "cartesian_positions_angstrom": [[-9.093, 4.766, -14.448], [-0.625, 4.769, -14.448], [-2.592, 2.161, -14.369], [-7.127, 2.156, -14.369], [-9.972, 2.153, -13.572], [-12.701, 2.157, -13.572], [-3.544, 4.69, -13.52], [-6.174, 4.687, -13.521], [-4.859, 2.138, -13.433], [-11.337, 5.154, -13.382], [-8.136, 0.77, -12.436], [-1.582, 0.773, -12.436], [-8.166, 3.406, -12.271], [-1.553, 3.408, -12.271], [-11.335, 2.996, -11.722], [-11.337, 4.681, -11.685], [-4.858, 5.196, -10.756], [-8.103, 3.343, -10.526], [-1.614, 3.344, -10.526], [-4.859, 3.315, -10.339], [-8.011, 0.189, -10.213], [-1.705, 0.191, -10.214], [-11.336, 2.654, -10.104], [-11.336, 0.493, -10.046], [-6.348, 0.657, -9.385], [-6.349, 2.619, -9.452], [-3.368, 2.62, -9.452], [-3.368, 0.657, -9.385], [-9.483, 2.613, -9.279], [-0.233, 2.614, -9.28], [-9.622, 0.618, -9.183], [-0.095, 0.619, -9.183], [-6.496, 3.243, -7.561], [-3.221, 3.243, -7.561], [-6.42, 5.229, -7.539], [-3.296, 5.229, -7.539], [-9.682, 3.227, -7.464], [-0.035, 3.227, -7.465], [-9.676, 5.198, -7.33], [-0.041, 5.199, -7.33], [-11.336, 0.619, -6.511], [-8.026, 0.624, -6.526], [-1.691, 0.624, -6.526], [-4.858, 0.649, -6.536], [-4.858, 2.628, -6.595], [-11.336, 2.596, -6.556], [-8.032, 2.598, -6.523], [-1.685, 2.598, -6.523], [-4.858, 0.007, -4.678], [-4.858, 3.246, -4.711], [-1.633, 0.002, -4.654], [-1.619, 3.249, -4.675], [-11.336, -0.008, -4.632], [-11.336, 3.241, -4.695], [-8.083, 0.002, -4.654], [-8.098, 3.249, -4.675], [-6.478, 2.62, -3.74], [-6.478, 0.64, -3.74], [-3.239, 2.62, -3.74], [-3.239, 0.64, -3.74], [0.0, 2.62, -3.74], [0.0, 0.64, -3.74], [-9.716, 2.62, -3.74], [-9.716, 0.64, -3.74], [-3.239, 0.008, -1.87], [-3.239, 3.253, -1.87], [0.0, 0.008, -1.87], [0.0, 3.253, -1.87], [-9.716, 0.008, -1.87], [-9.716, 3.253, -1.87], [-6.478, 0.008, -1.87], [-6.478, 3.253, -1.87], [-4.858, 2.62, -0.935], [-4.858, 0.64, -0.935], [-1.619, 2.62, -0.935], [-1.619, 0.64, -0.935], [-11.336, 2.62, -0.935], [-11.336, 0.64, -0.935], [-8.097, 2.62, -0.935], [-8.097, 0.64, -0.935], [-1.619, 0.008, 0.935], [-1.619, 3.253, 0.935], [-11.336, 0.008, 0.935], [-11.336, 3.253, 0.935], [-8.097, 0.008, 0.935], [-8.097, 3.253, 0.935], [-4.858, 0.008, 0.935], [-4.858, 3.253, 0.935], [-3.239, 2.62, 1.87], [-3.239, 0.64, 1.87], [0.0, 2.62, 1.87], [0.0, 0.64, 1.87], [-9.716, 2.62, 1.87], [-9.716, 0.64, 1.87], [-6.478, 2.62, 1.87], [-6.478, 0.64, 1.87], [0.0, 0.008, 3.74], [0.0, 3.253, 3.74], [-9.716, 0.008, 3.74], [-9.716, 3.253, 3.74], [-6.478, 0.008, 3.74], [-6.478, 3.253, 3.74], [-3.239, 0.008, 3.74], [-3.239, 3.253, 3.74], [-1.621, 2.618, 4.659], [-1.622, 0.639, 4.671], [-11.336, 2.624, 4.654], [-11.336, 0.645, 4.68], [-8.095, 2.618, 4.658], [-8.094, 0.639, 4.67], [-4.858, 2.612, 4.66], [-4.858, 0.628, 4.708], [-8.064, 5.22, 6.524], [-1.65, 5.221, 6.525], [-11.336, 5.257, 6.547], [-4.858, 5.224, 6.586], [-4.857, 3.243, 6.53], [-11.336, 3.278, 6.522], [-8.082, 3.245, 6.532], [-1.632, 3.245, 6.533], [-9.681, 0.66, 7.453], [-9.72, 2.638, 7.428], [-0.035, 0.661, 7.456], [-12.95, 2.639, 7.43], [-3.25, 2.59, 7.451], [-6.464, 2.59, 7.449], [-3.219, 0.611, 7.542], [-6.497, 0.61, 7.542], [-9.664, 5.289, 9.298], [-0.05, 5.292, 9.303], [-9.71, 3.318, 9.289], [-3.269, 3.225, 9.315], [-6.445, 3.224, 9.313], [-12.957, 3.322, 9.292], [-3.307, 5.2, 9.426], [-6.409, 5.199, 9.427], [-11.333, 0.919, 9.979], [-1.633, 2.74, 10.225], [-8.08, 2.737, 10.223], [-4.858, 0.615, 10.296], [-4.857, 2.53, 10.298], [-11.333, 2.872, 10.335], [-1.597, 0.527, 10.536], [-8.121, 0.518, 10.537], [-11.327, 0.13, 11.667], [-1.562, 0.401, 12.267], [-8.162, 0.391, 12.268], [-4.862, 2.793, 12.312], [-8.095, 2.997, 12.499], [-1.623, 3.008, 12.502], [-4.862, 4.262, 13.372], [-11.341, 1.936, 13.569], [-10.003, 4.3, 13.587], [-12.675, 4.321, 13.587], [-3.494, 1.608, 13.571], [-6.225, 1.596, 13.575], [-7.118, 4.356, 14.42], [-2.606, 4.368, 14.422], [-0.661, 1.671, 14.465], [-9.063, 1.661, 14.461], [-7.056, 1.792, 15.871], [-0.581, 4.291, 15.885], [-11.35, 0.425, 15.846], [-4.853, 3.081, 15.776], [-4.876, 0.408, 15.909], [-11.329, 2.996, 15.963], [-9.141, 4.362, 15.886], [-2.674, 1.726, 15.875], [-9.063, 1.714, 17.269], [-2.588, 4.345, 17.261], [-7.135, 4.331, 17.263], [-0.662, 1.73, 17.27], [-4.862, 4.215, 18.153], [-11.34, 1.578, 18.19], [-12.667, 4.349, 18.242], [-6.183, 1.708, 18.206], [-10.012, 4.335, 18.242], [-3.542, 1.72, 18.212], [-8.08, 3.015, 19.263], [-1.628, 0.428, 19.275], [-8.098, 0.421, 19.276], [-1.642, 3.023, 19.263], [-3.548, 4.34, 20.314], [-10.007, 1.765, 20.32], [-6.176, 4.336, 20.315], [-12.673, 1.77, 20.322], [-11.34, 4.186, 20.376], [-4.863, 1.647, 20.369], [-9.055, 4.342, 21.251], [-2.597, 1.732, 21.29], [-7.128, 1.724, 21.289], [-0.669, 4.351, 21.25], [-7.058, 4.343, 22.673], [-0.594, 1.653, 22.655], [-11.346, 3.059, 22.766], [-4.858, 0.438, 22.702], [-4.866, 3.003, 22.654], [-11.334, 0.399, 22.553], [-9.132, 1.689, 22.655], [-2.668, 4.322, 22.672]]}}, {"contact_face": "(100)", "contact_strains_percent": [5.8, 1.0], "area_angstrom2": 50.8, "formula": "O49Si22W33Zn48", "electron_barrier_eV": -0.04, "hole_barrier_eV": 2.54, "interface_energy_J_per_m2": 1.4, "rough_electron_barriers_at_the_semiconductors_upper_and_lower_faces_from_the_field_in_its_middle_eV": [0.19, -0.27], "k_mesh": [6, 4, 1], "largest_force_eV_per_angstrom": 0.079, "relaxation_settled": true, "thickest_mixed_layer_angstrom": 0.0, "contact_atoms": 55, "contact_atoms_over_3.6_angstrom_from_the_semiconductors": 38, "structure_from_the_learned_potential": {"lattice_angstrom": [[0.0, 5.226, 0.0], [-9.716, 0.0, 0.0], [-2.32, -0.835, 39.102]], "species": ["W", "W", "Si", "Si", "W", "W", "Si", "Si", "W", "W", "W", "Si", "Si", "O", "O", "Zn", "O", "Zn", "Zn", "Zn", "Zn", "O", "O", "Zn", "O", "O", "O", "O", "Zn", "Zn", "Zn", "Zn", "O", "Zn", "O", "Zn", "O", "Zn", "O", "Zn", "O", "Zn", "O", "Zn", "O", "Zn", "O", "Zn", "O", "Zn", "O", "Zn", "O", "Zn", "O", "Zn", "O", "Zn", "O", "Zn", "O", "Zn", "O", "Zn", "O", "Zn", "O", "Zn", "O", "Zn", "O", "Zn", "O", "Zn", "O", "Zn", "O", "Zn", "O", "Zn", "Zn", "Zn", "O", "O", "O", "O", "O", "Zn", "Zn", "Zn", "O", "Zn", "Zn", "O", "O", "Zn", "O", "O", "Zn", "Zn", "O", "O", "Zn", "Zn", "Zn", "O", "O", "Zn", "O", "O", "Si", "Si", "W", "W", "W", "W", "Si", "Si", "W", "W", "Si", "Si", "W", "W", "W", "W", "Si", "Si", "W", "W", "W", "W", "Si", "Si", "W", "W", "Si", "Si", "W", "W", "W", "W", "Si", "Si", "W", "W", "W", "W", "Si", "Si", "W", "W"], "cartesian_positions_angstrom": [[-4.248, 3.147, -13.537], [-4.335, 0.552, -13.339], [-9.085, 0.508, -13.318], [-9.149, 3.154, -13.298], [-6.861, 4.433, -12.752], [-1.565, 1.741, -12.701], [-2.499, 4.363, -11.926], [-5.908, 2.108, -11.737], [-8.366, 1.886, -11.288], [-3.523, 1.933, -10.942], [-4.717, 4.415, -10.846], [-7.702, 4.799, -10.448], [-0.938, 1.228, -10.245], [-3.912, 0.55, -9.52], [-6.306, 4.719, -9.459], [-9.391, 3.223, -9.31], [-1.053, 5.09, -9.231], [-6.788, 2.408, -9.24], [-2.358, 3.431, -9.223], [-3.306, 0.171, -7.561], [-6.458, 5.025, -7.453], [-6.466, 3.009, -7.444], [-3.163, 3.398, -7.428], [-0.102, 5.243, -7.38], [-9.666, 3.252, -7.386], [-8.102, 0.529, -6.617], [-4.918, 0.607, -6.561], [-1.708, 0.708, -6.527], [-4.765, 2.594, -6.565], [-1.604, 2.667, -6.471], [-8.087, 2.508, -6.466], [-4.855, -0.004, -4.658], [-4.852, 3.237, -4.708], [-1.632, 0.028, -4.648], [-1.612, 3.282, -4.639], [-8.095, -0.008, -4.652], [-8.094, 3.239, -4.673], [-6.478, 2.62, -3.74], [-6.478, 0.64, -3.74], [-3.239, 2.62, -3.74], [-3.239, 0.64, -3.74], [0.0, 2.62, -3.74], [0.0, 0.64, -3.74], [-3.239, 0.008, -1.87], [-3.239, 3.253, -1.87], [0.0, 0.008, -1.87], [0.0, 3.253, -1.87], [-6.478, 0.008, -1.87], [-6.478, 3.253, -1.87], [-4.858, 2.62, -0.935], [-4.858, 0.64, -0.935], [-1.619, 2.62, -0.935], [-1.619, 0.64, -0.935], [-8.097, 2.62, -0.935], [-8.097, 0.64, -0.935], [-1.619, 0.008, 0.935], [-1.619, 3.253, 0.935], [-8.097, 0.008, 0.935], [-8.097, 3.253, 0.935], [-4.858, 0.008, 0.935], [-4.858, 3.253, 0.935], [-3.239, 2.62, 1.87], [-3.239, 0.64, 1.87], [0.0, 2.62, 1.87], [0.0, 0.64, 1.87], [-6.478, 2.62, 1.87], [-6.478, 0.64, 1.87], [0.0, 0.008, 3.74], [0.0, 3.253, 3.74], [-6.478, 0.008, 3.74], [-6.478, 3.253, 3.74], [-3.239, 0.008, 3.74], [-3.239, 3.253, 3.74], [-1.615, 2.624, 4.662], [-1.62, 0.646, 4.655], [-8.097, 2.619, 4.664], [-8.092, 0.637, 4.681], [-4.862, 2.617, 4.656], [-4.864, 0.638, 4.672], [-1.621, 5.216, 6.491], [-4.909, 5.216, 6.516], [-8.06, 5.213, 6.528], [-4.885, 3.236, 6.543], [-8.086, 3.233, 6.556], [-1.584, 3.236, 6.561], [-3.257, 0.636, 7.386], [-9.712, 0.618, 7.414], [-3.241, 2.61, 7.403], [-6.484, 2.587, 7.49], [-9.684, 2.592, 7.489], [-6.479, 0.602, 7.552], [0.001, 5.147, 9.208], [-3.298, 5.224, 9.206], [-3.24, 3.254, 9.288], [-6.508, 3.201, 9.383], [-6.488, 5.18, 9.432], [-9.613, 3.167, 9.439], [-1.633, 0.665, 10.052], [-1.607, 2.644, 10.181], [-4.863, 2.646, 10.216], [-8.19, 0.472, 10.268], [-4.819, 0.67, 10.275], [-8.006, 2.428, 10.428], [-1.867, 0.285, 11.873], [-8.646, 4.774, 11.97], [-1.969, 3.502, 12.021], [-4.564, 3.387, 12.095], [-4.472, 0.346, 12.15], [-7.021, 2.408, 12.267], [-6.597, 5.013, 12.452], [-3.233, 2.947, 12.995], [-0.104, 1.361, 13.241], [-6.045, 3.514, 13.728], [-7.233, 1.15, 13.798], [-0.916, 3.69, 14.086], [-2.463, 0.991, 14.254], [-4.902, 1.029, 14.687], [-8.283, 3.672, 14.748], [-3.896, 3.562, 15.452], [-9.269, 0.988, 15.632], [-1.691, 2.358, 16.233], [-1.725, 4.873, 16.262], [-6.535, 4.922, 16.296], [-6.591, 2.313, 16.322], [-9.268, 3.641, 17.037], [-3.875, 1.012, 16.988], [-8.171, 0.975, 17.888], [-4.905, 3.605, 17.816], [-2.427, 3.601, 18.367], [-0.956, 1.005, 18.372], [-7.286, 3.622, 18.885], [-5.796, 1.01, 18.889], [-0.091, 3.608, 19.428], [-3.295, 0.992, 19.411], [-8.731, 1.003, 20.318], [-4.391, 3.624, 20.282], [-6.554, 2.316, 20.997], [-6.555, 4.927, 20.98], [-1.692, 2.307, 20.993], [-1.692, 4.922, 21.005], [-4.388, 1.008, 21.669], [-8.727, 3.62, 21.675], [-3.308, 3.586, 22.552], [-0.089, 1.017, 22.59], [-7.307, 0.985, 23.09], [-5.819, 3.655, 23.091], [-2.422, 1.007, 23.631], [-0.977, 3.597, 23.627], [-4.933, 0.917, 24.113], [-8.195, 3.674, 24.086], [-3.849, 3.642, 24.966], [-9.252, 1.008, 25.018]]}, "structure_relaxed_in_r2scan": {"lattice_angstrom": [[0.0, 5.226, 0.0], [-9.716, 0.0, 0.0], [-2.24, -0.812, 39.056]], "species": ["W", "W", "Si", "Si", "W", "W", "Si", "Si", "W", "W", "W", "Si", "Si", "O", "O", "Zn", "O", "Zn", "Zn", "Zn", "Zn", "O", "O", "Zn", "O", "O", "O", "O", "Zn", "Zn", "Zn", "Zn", "O", "Zn", "O", "Zn", "O", "Zn", "O", "Zn", "O", "Zn", "O", "Zn", "O", "Zn", "O", "Zn", "O", "Zn", "O", "Zn", "O", "Zn", "O", "Zn", "O", "Zn", "O", "Zn", "O", "Zn", "O", "Zn", "O", "Zn", "O", "Zn", "O", "Zn", "O", "Zn", "O", "Zn", "O", "Zn", "O", "Zn", "O", "Zn", "Zn", "Zn", "O", "O", "O", "O", "O", "Zn", "Zn", "Zn", "O", "Zn", "Zn", "O", "O", "Zn", "O", "O", "Zn", "Zn", "O", "O", "Zn", "Zn", "Zn", "O", "O", "Zn", "O", "O", "Si", "Si", "W", "W", "W", "W", "Si", "Si", "W", "W", "Si", "Si", "W", "W", "W", "W", "Si", "Si", "W", "W", "W", "W", "Si", "Si", "W", "W", "Si", "Si", "W", "W", "W", "W", "Si", "Si", "W", "W", "W", "W", "Si", "Si", "W", "W"], "cartesian_positions_angstrom": [[-4.279, 3.156, -13.468], [-4.326, 0.57, -13.316], [-9.142, 0.51, -13.271], [-9.179, 3.198, -13.262], [-6.914, 4.471, -12.728], [-1.581, 1.789, -12.687], [-2.573, 4.285, -11.892], [-5.958, 2.095, -11.724], [-8.391, 1.889, -11.283], [-3.572, 1.92, -10.922], [-4.786, 4.402, -10.805], [-7.738, 4.824, -10.446], [-0.992, 1.304, -10.212], [-3.964, 0.536, -9.477], [-6.368, 4.735, -9.422], [-9.384, 3.193, -9.28], [-1.091, 5.156, -9.2], [-6.719, 2.45, -9.273], [-2.372, 3.453, -9.257], [-3.303, 0.191, -7.582], [-6.46, 5.046, -7.442], [-6.458, 3.03, -7.431], [-3.158, 3.426, -7.424], [-0.116, 5.288, -7.411], [-9.652, 3.303, -7.349], [-8.115, 0.552, -6.613], [-4.917, 0.625, -6.552], [-1.718, 0.738, -6.512], [-4.751, 2.613, -6.58], [-1.602, 2.696, -6.488], [-8.078, 2.529, -6.469], [-4.851, -0.001, -4.674], [-4.851, 3.242, -4.697], [-1.634, 0.031, -4.666], [-1.612, 3.288, -4.627], [-8.097, -0.004, -4.672], [-8.092, 3.246, -4.654], [-6.478, 2.62, -3.74], [-6.478, 0.64, -3.74], [-3.239, 2.62, -3.74], [-3.239, 0.64, -3.74], [0.0, 2.62, -3.74], [0.0, 0.64, -3.74], [-3.239, 0.008, -1.87], [-3.239, 3.253, -1.87], [0.0, 0.008, -1.87], [0.0, 3.253, -1.87], [-6.478, 0.008, -1.87], [-6.478, 3.253, -1.87], [-4.858, 2.62, -0.935], [-4.858, 0.64, -0.935], [-1.619, 2.62, -0.935], [-1.619, 0.64, -0.935], [-8.097, 2.62, -0.935], [-8.097, 0.64, -0.935], [-1.619, 0.008, 0.935], [-1.619, 3.253, 0.935], [-8.097, 0.008, 0.935], [-8.097, 3.253, 0.935], [-4.858, 0.008, 0.935], [-4.858, 3.253, 0.935], [-3.239, 2.62, 1.87], [-3.239, 0.64, 1.87], [0.0, 2.62, 1.87], [0.0, 0.64, 1.87], [-6.478, 2.62, 1.87], [-6.478, 0.64, 1.87], [0.0, 0.008, 3.74], [0.0, 3.253, 3.74], [-6.478, 0.008, 3.74], [-6.478, 3.253, 3.74], [-3.239, 0.008, 3.74], [-3.239, 3.253, 3.74], [-1.615, 2.626, 4.676], [-1.62, 0.649, 4.648], [-8.096, 2.622, 4.679], [-8.091, 0.64, 4.674], [-4.862, 2.62, 4.668], [-4.863, 0.642, 4.663], [-1.627, 5.231, 6.502], [-4.907, 5.233, 6.526], [-8.055, 5.231, 6.542], [-4.89, 3.254, 6.537], [-8.088, 3.25, 6.553], [-1.594, 3.251, 6.557], [-3.26, 0.656, 7.39], [-9.713, 0.641, 7.396], [-3.251, 2.629, 7.423], [-6.488, 2.615, 7.515], [-9.689, 2.613, 7.503], [-6.473, 0.63, 7.548], [-0.003, 5.19, 9.215], [-3.305, 5.256, 9.234], [-3.266, 3.286, 9.284], [-6.514, 3.252, 9.381], [-6.475, 5.23, 9.462], [-9.635, 3.209, 9.422], [-1.636, 0.7, 10.051], [-1.627, 2.672, 10.184], [-4.885, 2.688, 10.257], [-8.187, 0.544, 10.232], [-4.806, 0.711, 10.313], [-8.03, 2.499, 10.464], [-1.785, 0.264, 11.898], [-8.635, 4.793, 11.942], [-1.976, 3.508, 11.994], [-4.556, 3.428, 12.106], [-4.407, 0.439, 12.212], [-6.988, 2.447, 12.222], [-6.622, 5.015, 12.446], [-3.225, 3.046, 13.037], [-0.061, 1.372, 13.229], [-6.028, 3.524, 13.704], [-7.212, 1.184, 13.75], [-0.852, 3.693, 14.077], [-2.434, 1.058, 14.259], [-4.892, 1.103, 14.673], [-8.243, 3.778, 14.722], [-3.851, 3.622, 15.456], [-9.24, 1.041, 15.626], [-1.663, 2.397, 16.232], [-1.682, 4.927, 16.228], [-6.509, 4.972, 16.268], [-6.574, 2.363, 16.293], [-9.216, 3.657, 16.994], [-3.854, 1.053, 16.949], [-8.168, 1.013, 17.875], [-4.851, 3.638, 17.797], [-2.359, 3.664, 18.374], [-0.965, 1.05, 18.373], [-7.204, 3.678, 18.882], [-5.805, 1.051, 18.88], [-0.038, 3.654, 19.4], [-3.289, 1.05, 19.393], [-8.683, 1.034, 20.324], [-4.366, 3.67, 20.274], [-6.514, 2.363, 20.989], [-6.515, 4.962, 20.987], [-1.658, 2.347, 20.976], [-1.667, 4.964, 20.978], [-4.352, 1.04, 21.656], [-8.693, 3.657, 21.631], [-3.296, 3.628, 22.548], [-0.046, 1.059, 22.567], [-7.26, 1.036, 23.074], [-5.839, 3.686, 23.092], [-2.348, 1.049, 23.615], [-0.958, 3.657, 23.583], [-4.883, 0.95, 24.095], [-8.18, 3.699, 24.075], [-3.797, 3.668, 24.985], [-9.208, 1.05, 24.995]]}}], "notes_on_the_results": {"notes": ["at electron barriers under 0.37 eV the Fermi level is inside r²SCAN's own conduction band, whose electrons may hold the barrier up", "the search could add or remove atoms at the chemical potentials given, as if from a reservoir, and the interface energy includes what that gained; had the two crystals been their only source, with pure elements left over, the same cells would give 1.59 J/m², or less if those elements reacted in turn"]}, "run_times": ["structure search with the learned potential PET-MAD, 2 runs (152 to 200 atoms): 699 to 1,111 s each on 16 vCPUs (AMD EPYC).", "r²SCAN relaxation in our DFT code, 2 runs (152 to 200 atoms): 421 to 537 s each on 16 vCPUs (Intel Xeon).", "r²SCAN single point in our DFT code (200 atoms): 1,094 s on 16 vCPUs (Intel Xeon).", "r²SCAN single point in our DFT code (152 atoms): 275 s on 16 vCPUs (Intel Xeon)."]}